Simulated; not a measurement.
{"formula": "BaRuVO6", "space_group": "P312", "property": "band gap", "method": {"name": "HSE06, without phonons or spin–orbit coupling", "program": "dft", "known_error": "In our one test on a magnet of a 4d or 5d metal HSE06's gap was about 2 eV wider than the measured one, and in 44 magnetic insulators of 3d metals it missed by 0.7 eV on average."}, "notes": ["Whether the gap is direct is judged in the zone of the magnetic cell, which is twice as large as the crystal's primitive cell and folds its bands.", "The remaining notes are on the crystal's structure and ground state.", "r²SCAN can choose the wrong magnetic order, or give one to a crystal that really has none."], "caution": "The crystal's structure or ground state is in some doubt; see the notes after the results.", "structure": {"cell": {"a": 5.124, "c": 5.697}, "sites": [["Ba", "1a", 0, 0, 0], ["Ru", "1d", "1/3", "2/3", 0.5], ["V", "1f", "2/3", "1/3", 0.5], ["O", "6l", 0.3969, 0.009, 0.312]], "relaxed_in": "r²SCAN", "starting_structure": "a calculated one from the Alexandria database"}, "values": {"band_gap_eV": 2.27, "gap_type": "indirect, but nearly direct", "least_direct_gap_eV": 2.29}, "ground_state": {"method": "r²SCAN", "program": "dft", "energy_above_hull_meV_per_atom": 83, "band_gap_eV": 1.07, "magnetic_order": "antiferromagnetic"}, "notes_on_the_results": {"notes": ["The remaining notes are on the crystal's structure and ground state.", "A non-collinear magnetic order, of which none was calculated, is likely to be lower.", "The ground state leaves out spin–orbit coupling, which is strong on Ru, and can change or remove the moments, and with them the order and any gap."]}, "run_times": {"this_property": ["HSE06 single point with band energies (18 atoms, 32 k-points, bands at 7 k-points, spin-polarised): 62 s on 16 vCPUs (AMD EPYC)."]}}